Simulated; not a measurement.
{"formula": "K2HfBr4Cl2", "space_group": "C2/m", "property": "effective masses", "method": {"name": "r²SCAN+rVV10 without spin–orbit coupling or phonons, as the bare bands' conductivity masses, averaged over each edge's carriers at 300 K", "program": "The DFT code and BoltzTraP2 26.3.1", "known_error": "In our tests against HSE06 with spin–orbit coupling, r²SCAN's mean masses were 8% off for the electrons of 12 semiconductors and 13% off for the holes of nine, which were mostly too light."}, "notes": ["A carrier's mass is the harmonic mean over directions.", "The distance to the next band is the least at one k-point, among the states within 0.1 eV of the edge.", "Values are capped at 50 mₑ. A heavier mass is only rough, and the interpolation's noise can make it far too light.", "The remaining notes are on the crystal's structure and ground state.", "The gap of a halide in r²SCAN+rVV10 is typically 25 to 35% too narrow, by our tests."], "structure": {"cell": {"a": 12.376, "b": 7.379, "c": 7.495, "beta": 127.69}, "sites": [["K", "4i", 0.2481, 0, 0.7659], ["Hf", "2a", 0, 0, 0], ["Br", "8j", 0.0357, 0.249, 0.2795], ["Cl", "4i", 0.2438, 0, 0.182]], "relaxed_in": "r²SCAN+rVV10", "starting_structure": "a calculated one from the Alexandria database"}, "values": {"electron_mass_mₑ": 1.8, "electron_masses_by_direction_mₑ": {"along b": 0.98, "along c": 1.5, "normal to the bc plane": "over 50"}, "electron_density_of_states_mass_mₑ": 3.8, "effective_density_of_conduction_states_at_300_K_per_cm3": 1.9e+20, "conduction_bottom_at": "Γ", "distance_to_the_next_conduction_band_eV": 0.15, "hole_mass_mₑ": 1.4, "hole_masses_by_direction_mₑ": {"along b": 0.75, "along c": 1.2, "normal to the bc plane": 40}, "hole_density_of_states_mass_mₑ": 2.9, "effective_density_of_valence_states_at_300_K_per_cm3": 1.2e+20, "valence_top_at": "Γ", "distance_to_the_next_valence_band_eV": 0.13}, "ground_state": {"method": "r²SCAN+rVV10", "program": "dft", "energy_above_hull_meV_per_atom": 6, "magnetic_order": "none"}, "notes_on_the_results": {"notes": ["Electrons, whose edge lies at Γ: 0.98 mₑ along b, 1.47 along c and 250 normal to the bc plane, with a harmonic mean of 1.75. Their density-of-states mass, with all bands and valleys, is 3.81 mₑ. At the edge's own wavevector, the next band lies 0.22 eV higher. Among the states within 0.1 eV of the edge, that vertical distance falls to about 0.15 eV."]}, "run_times": {"this_property": ["r²SCAN+rVV10 single point with band energies, 5 runs (9 atoms, 36 k-points): from 11 s (bands at 57 k-points) to 29 s (bands at 280 k-points) on 16 vCPUs (Intel Xeon), summing to 96 s.", "r²SCAN+rVV10 single point with band energies (9 atoms, 36 k-points, bands at 1 k-point): 11 s on 4 vCPUs (Intel Xeon).", "BoltzTraP2, band interpolation and Boltzmann transport (9 atoms, 8 bands, 570 irreducible k-points): 7 s on 4 vCPUs (Intel Xeon).", "Together these used 27 vCPU-minutes."]}}